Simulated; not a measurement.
{"formula": "TiFe2B4", "space_group": "Immm", "property": "optical response and colour of a metal", "method": {"name": "r²SCAN", "program": "dft", "known_error": "In our tests on 21 metals, its reflectance near 633 nm missed the measured one by 4 percentage points in the median, but by 19 to 28 in copper, TiN and AuAl₂, and in an earlier test by 38 in VN."}, "notes": ["The spectrum is that of independent particles, without local fields or spin–orbit coupling. The free electrons' damping isn't calculated, but taken as 0.1 eV. The transitions between bands are smeared by 0.1 eV, and their lifetimes, which would smooth peaks and dips, are left out.", "A reflectance is a flat surface's at normal incidence, and the colour is that of its mirror reflection in daylight. They and ε are means over polarisations. The film is free-standing and has that mean ε, and the sunlight is AM1.5G. The sphere is far smaller than the wavelength, and a value for a range is a mean over photon energy.", "These are the figures of the magnetic order that is given, and can change much with that order. The plasma energy and colour can be far off if the moments are false.", "The lowest plasmon is taken as the first energy at which ε₁ rises through zero with an ε₂ under 2, or under 5 if that zero is sharp. The strongest peak of energy loss can lie far higher. Over 8 eV ε₁ often grazes zero, so the plasmon can be many eV wide, and another zero could have counted. Its energy hasn't been tested against measurement.", "The remaining notes are on the crystal's structure and ground state.", "r²SCAN puts the magnetic metals Cr, Fe and Co too low in energy beside many of their compounds, so one that has been made can seem unstable, most of all where that element is among its competing phases.", "r²SCAN can give a metal moments that are too large, or that the real one lacks, and can choose the wrong order."], "caution": "The crystal's structure or ground state is in some doubt; see the notes after the results.", "values": {"unscreened_plasma_energy_of_free_electrons_eV": 3.86, "least_unscreened_plasma_energy_over_polarisations_eV": 3.66, "polarisation_of_plasmon_and_onset": "along b", "lowest_plasmon_eV": 23.3, "interband_onset_eV": null, "reflectance_percent": {"450 nm": 46, "550 nm": 54, "633 nm": 53, "650 nm": 53}, "permittivity_at_633_nm": {"ε1": 3.1, "ε2": 21}, "interband_ε2": {"0.5 eV": 51, "0.75 eV": 45, "1 eV": 36, "1.25 eV": 25, "1.5 eV": 21, "2 eV": 21, "3 eV": 13, "5 eV": 9.5}, "colour_CIELAB": {"L*": 78, "a*": -2, "b*": 6, "C*": 7}, "sunlight_absorbed_by_an_opaque_piece_percent": 45, "daylight_through_a_10_nm_film_percent": 23, "width_of_hyperbolic_range_eV": 0.0, "absorption_of_a_small_sphere_in_water_um2_per_um3": {"400 to 700 nm": 15, "700 to 1350 nm": 5.5}, "mean_interband_ε2_from_800_to_2500_nm": 35}, "structure": {"cell": {"a": 2.98, "b": 3.082, "c": 12.741}, "sites": [["Ti", "2a", 0, 0, 0], ["Fe", "4j", 0.5, 0, 0.1888], ["B", "4i", 0, 0, 0.431], ["B", "4j", 0.5, 0, 0.3585]], "relaxed_in": "r²SCAN", "starting_structure": "a calculated one from the Alexandria database"}, "ground_state": {"method": "r²SCAN", "program": "dft", "energy_above_hull_meV_per_atom": 55, "magnetic_order": "ferromagnetic", "kind_of_order_is_decided_in_this_method": false}, "notes_on_the_results": {"notes": ["The free electrons' plasma energy is 3.86 eV (3.7 along a, 4.2 along b and 3.7 along c). The plasmon is given for light polarised along b, where the crystal conducts best. That polarisation's ε₁ first rises through zero at 1.40 eV, but with an ε₂ of 25 that is too damped to count as a plasmon. The lowest zero that is sharp, or has little loss, is the plasmon at 23.30 eV.", "For light polarised along b, the ε₂ of the transitions between bands is already over 1 at 0.3 eV, the lowest energy that is looked at, so no onset is given. A clear window, in which it stays under 1 just above the plasmon, is looked for only where the plasmon lies under 5 eV.", "At 633 nm, depending on the polarisation, it reflects 49% along a, 55% along b and 55% along c, a contrast of 5 points by the unrounded values.", "The absorption of a small sphere of it in water has no strong, clear peak between 0.5 and 5 eV, but rises to 50 μm² per μm³ by 5 eV. The sphere's plasmon needs ε₁ near −3.5 and a small ε₂.", "From 6.19 eV to 8 eV, the highest that is looked at, ε₁ is negative for one polarisation and positive for another, and that is the widest of several such stretches. But to count as hyperbolic it has to be larger in size than ε₂ in both, and no such range is 0.05 eV wide. Within that stretch it comes nearest at 7.88 eV, where ε is 0.89 + 6.8i along a, −1.3 + 7.2i along b and 1.2 + 6.5i along c.", "The remaining notes are on the crystal's structure and ground state.", "The magnetic order is undecided, since the lowest states are too close to rank with confidence."]}, "run_times": {"this_property": ["r²SCAN single point with independent-particle optics (7 atoms, 1,600 k-points, 68 bands, k·p interpolation between the k-points, spin-polarised): 49 s on 16 vCPUs (AMD EPYC)."]}}